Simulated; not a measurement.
{"formula": "Na2CaUF8", "space_group": "I-4m2", "property": "vacancy", "of": {"defect": "F vacancy", "charge": 0}, "method": {"name": "r²SCAN+U (U = 1 eV on uranium) supercell, relaxed in a fixed cell", "program": "dft"}, "notes": ["It is in a ferromagnetic supercell of 72 atoms that repeats every 10.3 Å.", "With a U, the energy of elemental F has a shift that is fitted to measured formation enthalpies.", "In the compound the chemical potential of F is at most its element's, and wherever it is lower, the vacancy costs less by as much.", "Only the neutral defect was calculated, though in a crystal with a gap a charged one may cost less.", "The values leave out spin–orbit coupling.", "The remaining notes are on the crystal's structure and ground state.", "The ground state's moments on uranium are the spins alone, without the orbital moments that spin–orbit coupling brings. The real moments on uranium, and their order, may be quite different, or they may vanish.", "An order of f orbitals can distort a crystal far more here than it really does.", "In our tests on UO₂, CeO₂ and CeF₃, the gap in r²SCAN+U was about 1 to 3 eV too narrow (against the measured gaps in Chen and Kaltsoyannis, J. Phys. Chem. C 126, 11426, 2022; Lukens et al., Chemical Science, 2023; and Itoh et al., Journal of Luminescence, 2009).", "With spin–orbit coupling a gap in r²SCAN+U is usually too narrow, so it needn't be nearer the real one than the gap without.", "r²SCAN+U can choose the wrong magnetic order, or give one to a crystal that really has none."], "caution": "The crystal's structure or ground state is in some doubt; see the notes after the results.", "structure": {"cell": {"a": 5.473, "c": 10.9}, "sites": [["Na", "2a", 0, 0, 0], ["Na", "2c", 0, 0.5, 0.25], ["Ca", "2b", 0, 0, 0.5], ["U", "2d", 0, 0.5, 0.75], ["F", "16j", 0.2363, 0.2551, 0.6275]], "relaxed_in": "r²SCAN+U (U = 1 eV on uranium)", "starting_structure": "a calculated one from the Alexandria database"}, "values": {"formation_energy_with_its_atom_put_in_its_element_eV": 5.22, "element_as": "F₂'s fitted energy", "change_of_net_moment_muB": 1.0}, "ground_state": {"method": "r²SCAN+U", "program": "dft", "energy_above_hull_meV_per_atom": 9, "magnetic_order": "ferromagnetic", "kind_of_order_is_decided_in_this_method": false}, "notes_on_the_results": {"notes": ["A magnetic order or a slight distortion makes its F atoms unlike, and this is the cheapest that was calculated.", "Relaxing moves the nearest atoms: 1 U by 0.21 Å outwards; 1 Ca by 0.22 Å outwards; 2 Na by 0.18 Å outwards on average; 3 F by 0.19 to 0.50 Å inwards. The distances that shorten by 0.4 Å or more, to under 3.6 Å, are 1 F–F from 3.72 to 3.23 Å and 2 F–F from 3.84 to 3.34 Å.", "The crystal's gap in r²SCAN+U is 1.92 eV, and the vacancy leaves 5.0 electrons in it, about 0.5 eV above the valence band (from 0.3 to 0.7 eV in this cell), and 1.0 electrons in the conduction band or near it. Further filled levels lie up to about 0.3 eV above the valence band. In so small a cell, the vacancy's energy can lie 0.5 eV from a lone one's.", "Taken as a simple anion's, the vacancy frees one electron. A U can hold it on single atoms, so relaxations were started with it on chosen atoms, and with none chosen. In the lowest, it goes partly to 1 uranium at 2.3 Å and 1 uranium at 4.6 Å from the empty site. The moment within those atoms' spheres is 1.9 to 2.0 μB, against 1.7 in the crystal. Every start ended in that state. Other placements may be lower.", "A learned potential (PET-OMat) gave DFT its first guesses, and found no other low minimum by pushing the atoms around this vacancy. Also relaxed: another F, at the same energy, or less, since a start of its electrons didn't finish (its largest move is F's 0.69 Å and its highest filled level lies about 1.9 eV above the valence band); a third F, 0.01 eV higher, or less, since a start of its electrons didn't finish (its largest move is F's 0.49 Å and its highest filled level lies about 1.9 eV above the valence band); a fourth F, 0.07 eV higher, or less, since a start of its electrons didn't finish (its largest move is F's 0.53 Å and its highest filled level lies about 1.9 eV above the valence band).", "The remaining notes are on the crystal's structure and ground state.", "The magnetic order is undecided, since the lowest states are too close to rank with confidence.", "An order of the f orbitals strains the crystal by up to 1.1% and shifts atoms by up to 0.03 Å, which is averaged out in the structure that is given."]}, "run_times": {"this_property": ["The learned potential PET-OMat, relaxations of a supercell with a vacancy (71 atoms, 4 defect positions): 71 s on 16 vCPUs (AMD EPYC).", "r²SCAN+U relaxation in a fixed cell, with its SCF unconverged, 10 runs (71 atoms, 9 k-points, spin-polarised): 11 to 19 min each on 16 vCPUs (Intel Xeon), summing to 2.2 h.", "r²SCAN+U relaxation in a fixed cell, 7 runs (71 atoms, 9 k-points, spin-polarised): from 34 min (4 steps) to 81 min (8 steps) on 32 vCPUs, summing to 6.6 h.", "r²SCAN+U relaxation in a fixed cell, 3 runs (9 k-points, spin-polarised): from 14 min (72 atoms, 5 steps) to 51 min (71 atoms, 6 steps) on 16 vCPUs (Intel Xeon), summing to 95 min.", "r²SCAN+U single point (12 atoms, 54 k-points, spin-polarised): 60 s on 4 vCPUs (Intel Xeon).", "r²SCAN+U single point, 4 runs (spin-polarised): from 22 s (12 atoms, 162 k-points) to 22 min (71 atoms, 3×3×3 k-mesh) on 16 vCPUs (Intel Xeon), summing to 56 min.", "r²SCAN+U single point (71 atoms, 3×3×3 k-mesh, spin-polarised): 63 min on 32 vCPUs (Intel Xeon).", "r²SCAN+U single point, with its SCF unconverged (71 atoms, 3×3×3 k-mesh, spin-polarised): 21 min on 16 vCPUs (Intel Xeon).", "Together these used 328 vCPU-hours.", "Its runs, timed or not, include those on the perfect crystal, but not any shared ones behind its element's energy."]}}